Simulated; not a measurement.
{"material": "amorphous Al₀.₆Si₀.₄O₁.₇ on GaN", "family": "amorphous insulators on GaN and silicon carbide", "design": {"channel": "GaN", "host": "Al", "guest": "Si", "share": 0.4, "nitrogen": 0}, "what": "one periodic stack of amorphous Al₀.₆Si₀.₄O₁.₇ and GaN(0001), with two interfaces", "formula": "Al28Ga120H18N120O89Si19", "method": "Quenched from the melt with the learned potential PET-MAD, and partly relaxed in r²SCAN with the channel's inner planes held. The barriers use this stack's line-up, HSE06 edges for the channel, and dielectric-dependent PBE0 edges for the vibrating glass. The channel is two mirrored halves, whose backs are capped with hydrogen and face each other across a gap.", "check_against_measurements": {"summary": "Barriers for holes were compared with 18 photoemission values from three groups, mostly of simple oxides on GaN. A change of insulator within one group's values was 0.63 eV off, against 1.03 eV for predicting no change, but among the metal oxides alone it was hardly better than predicting no change. Barriers for electrons failed the same check (1.6 eV off, no better than no change), and oxynitrides, the interface's own dipole and the other properties are unchecked.", "properties": {"barrier for holes": {"bar": "missed, with an error in a change of 0.63 eV, where 0.5 was allowed and predicting no change gives 1.03", "least_change_taken_as_resolved": "0.65 eV"}}, "failed": {"barrier for electrons": "an error in a change of 1.63 eV, against a bar of 0.50 and 1.60 for predicting no change"}}, "known_limit": "Against 12 measured cases on GaN and SiC, ten of this method's conduction edges were within about 0.8 eV, as often high as low. MgO's was about 3 eV too low, and that of an oxide of Al and Ti 1.5 eV too high. So a change in the barrier for electrons between insulators was no better than predicting none.", "caveats": ["By our own rule, a cell is partly crystallised if its cations' strongest Bragg peak is over half a perfect crystal's. Glassy ones have 0.15 to 0.4 of it, and some lie between.", "The hybrid's gaps of these glasses can miss those of real films by about 2 eV either way. Silica's is 9.9 eV against a measured 8.9 (Afanas'ev and Stesmans, 2000), and MgO's barriers on GaN are 2.3 eV for holes and 0.1 for electrons, against a measured 1.2 and 2.8 (Supardan and colleagues, 2019)."], "against_photoemission": "This very pair wasn't compared. In the check's Al₂O₃ on GaN, the insulator's conduction edge over the channel's valence edge is 0.13 eV above the median of 3 series of measurements (whose values span 0.8 eV), and the barrier for holes is within 0.1 eV of the median of 2 series of measurements (whose values span 0.8 eV). In the check's Al₀.₆₄Ti₀.₃₆O₁.₆₈ on GaN, the insulator's conduction edge over the channel's valence edge is 1.55 eV above one group's measured value, and the barrier for holes is 0.66 eV above one group's measured value. This design may miss by another amount.", "quench_ps": 13.8, "partly_crystallised": false, "strongest_bragg_peak_of_the_cations": 0.189, "barriers_ev": {"electrons": 3.303, "holes": 1.68}, "r2scan_gap_at_one_k_point_ev": 1.81, "largest_force_left_ev_angstrom": 0.054, "structure_from_learned_potential": {"lattice_angstrom": [[9.567, 5.524, 0.0], [-9.567, 5.524, 0.0], [0.0, 0.0, 47.161]], "sites_fractional": [["Ga", 0.008, 0.5052, 0.5942], ["Ga", 0.1676, 0.8313, 0.5918], ["Ga", 0.0003, 0.0046, 0.5957], ["Ga", 0.1662, 0.3332, 0.5953], ["Ga", 0.3376, 0.6672, 0.5916], ["Ga", 0.3263, 0.1628, 0.5945], ["Ga", 0.4967, 0.5021, 0.5946], ["Ga", 0.6687, 0.8328, 0.5935], ["Ga", 0.4984, 0.0009, 0.5946], ["Ga", 0.6701, 0.3364, 0.5931], ["Ga", 0.8307, 0.6658, 0.5953], ["Ga", 0.8294, 0.1623, 0.5979], ["N", 0.1705, 0.6695, 0.5785], ["N", 0.3347, 0.0014, 0.5808], ["N", 0.1656, 0.1652, 0.5804], ["N", 0.3318, 0.4983, 0.58], ["N", 0.5053, 0.8398, 0.581], ["N", 0.4972, 0.3315, 0.583], ["N", 0.6656, 0.665, 0.5803], ["N", 0.8338, 0.003, 0.5813], ["N", 0.6663, 0.1653, 0.5823], ["N", 0.838, 0.5034, 0.5812], ["N", 0.9996, 0.8346, 0.5829], ["N", 0.9943, 0.3294, 0.583], ["Ga", 0.1669, 0.6666, 0.5384], ["Ga", 0.334, 0.0006, 0.5393], ["Ga", 0.1663, 0.1663, 0.5397], ["Ga", 0.3329, 0.4991, 0.5393], ["Ga", 0.5011, 0.8346, 0.5395], ["Ga", 0.4991, 0.3332, 0.5403], ["Ga", 0.6665, 0.6663, 0.5395], ["Ga", 0.8339, 0.0013, 0.5401], ["Ga", 0.6675, 0.166, 0.5401], ["Ga", 0.8348, 0.5012, 0.5398], ["Ga", 0.9992, 0.8338, 0.5403], ["Ga", 0.9989, 0.3321, 0.5408], ["N", 0.0, 0.5, 0.5263], ["N", 0.1667, 0.8333, 0.5263], ["N", 0.0, 0.0, 0.5263], ["N", 0.1667, 0.3333, 0.5263], ["N", 0.3333, 0.6667, 0.5263], ["N", 0.3333, 0.1667, 0.5263], ["N", 0.5, 0.5, 0.5263], ["N", 0.6667, 0.8333, 0.5263], ["N", 0.5, 0.0, 0.5263], ["N", 0.6667, 0.3333, 0.5263], ["N", 0.8333, 0.6667, 0.5263], ["N", 0.8333, 0.1667, 0.5263], ["Ga", 0.0, 0.5, 0.4848], ["Ga", 0.1667, 0.8333, 0.4848], ["Ga", 0.0, 0.0, 0.4848], ["Ga", 0.1667, 0.3333, 0.4848], ["Ga", 0.3333, 0.6667, 0.4848], ["Ga", 0.3333, 0.1667, 0.4848], ["Ga", 0.5, 0.5, 0.4848], ["Ga", 0.6667, 0.8333, 0.4848], ["Ga", 0.5, 0.0, 0.4848], ["Ga", 0.6667, 0.3333, 0.4848], ["Ga", 0.8333, 0.6667, 0.4848], ["Ga", 0.8333, 0.1667, 0.4848], ["N", 0.1667, 0.6667, 0.4712], ["N", 0.3333, 1.0, 0.4712], ["N", 0.1667, 0.1667, 0.4712], ["N", 0.3333, 0.5, 0.4712], ["N", 0.5, 0.8333, 0.4712], ["N", 0.5, 0.3333, 0.4712], ["N", 0.6667, 0.6667, 0.4712], ["N", 0.8333, 1.0, 0.4712], ["N", 0.6667, 0.1667, 0.4712], ["N", 0.8333, 0.5, 0.4712], ["N", 0.0, 0.8333, 0.4712], ["N", 1.0, 0.3333, 0.4712], ["Ga", 0.1667, 0.6667, 0.4297], ["Ga", 0.3333, 1.0, 0.4297], ["Ga", 0.1667, 0.1667, 0.4297], ["Ga", 0.3333, 0.5, 0.4297], ["Ga", 0.5, 0.8333, 0.4297], ["Ga", 0.5, 0.3333, 0.4297], ["Ga", 0.6667, 0.6667, 0.4297], ["Ga", 0.8333, 1.0, 0.4297], ["Ga", 0.6667, 0.1667, 0.4297], ["Ga", 0.8333, 0.5, 0.4297], ["Ga", 0.0, 0.8333, 0.4297], ["Ga", 1.0, 0.3333, 0.4297], ["N", 0.0, 0.5, 0.4161], ["N", 0.1667, 0.8333, 0.4161], ["N", 0.0, 0.0, 0.4161], ["N", 0.1667, 0.3333, 0.4161], ["N", 0.3333, 0.6667, 0.4161], ["N", 0.3333, 0.1667, 0.4161], ["N", 0.5, 0.5, 0.4161], ["N", 0.6667, 0.8333, 0.4161], ["N", 0.5, 0.0, 0.4161], ["N", 0.6667, 0.3333, 0.4161], ["N", 0.8333, 0.6667, 0.4161], ["N", 0.8333, 0.1667, 0.4161], ["Ga", 0.0, 0.5, 0.3747], ["Ga", 0.1667, 0.8333, 0.3747], ["Ga", 0.0, 0.0, 0.3747], ["Ga", 0.1667, 0.3333, 0.3747], ["Ga", 0.3333, 0.6667, 0.3747], ["Ga", 0.3333, 0.1667, 0.3747], ["Ga", 0.5, 0.5, 0.3747], ["Ga", 0.6667, 0.8333, 0.3747], ["Ga", 0.5, 0.0, 0.3747], ["Ga", 0.6667, 0.3333, 0.3747], ["Ga", 0.8333, 0.6667, 0.3747], ["Ga", 0.8333, 0.1667, 0.3747], ["N", 0.1667, 0.6667, 0.3611], ["N", 0.3333, 1.0, 0.3611], ["N", 0.1667, 0.1667, 0.3611], ["N", 0.3333, 0.5, 0.3611], ["N", 0.5, 0.8333, 0.3611], ["N", 0.5, 0.3333, 0.3611], ["N", 0.6667, 0.6667, 0.3611], ["N", 0.8333, 1.0, 0.3611], ["N", 0.6667, 0.1667, 0.3611], ["N", 0.8333, 0.5, 0.3611], ["N", 0.0, 0.8333, 0.3611], ["N", 1.0, 0.3333, 0.3611], ["H", 0.3333, 1.0, 0.3394], ["H", 0.1667, 0.1667, 0.3394], ["H", 0.3333, 0.5, 0.3394], ["H", 0.5, 0.8333, 0.3394], ["H", 0.6667, 0.6667, 0.3394], ["H", 0.6667, 0.1667, 0.3394], ["H", 0.8333, 0.5, 0.3394], ["H", 0.0, 0.8333, 0.3394], ["H", 1.0, 0.3333, 0.3394], ["Ga", 0.0026, 0.502, 0.0031], ["Ga", 0.1664, 0.8319, 0.0002], ["Ga", 0.9962, 0.996, 0.9992], ["Ga", 0.1682, 0.3352, 0.003], ["Ga", 0.337, 0.671, 0.0004], ["Ga", 0.3304, 0.1634, 0.9965], ["Ga", 0.4965, 0.5024, 0.0008], ["Ga", 0.6694, 0.8397, 0.9991], ["Ga", 0.5017, 0.001, 0.9966], ["Ga", 0.6636, 0.3381, 0.0021], ["Ga", 0.8411, 0.6685, 0.9966], ["Ga", 0.8305, 0.1693, 0.0028], ["N", 0.1694, 0.6676, 0.0148], ["N", 0.3346, 0.0006, 0.0114], ["N", 0.1661, 0.1641, 0.0121], ["N", 0.3336, 0.5019, 0.0154], ["N", 0.5036, 0.8397, 0.0132], ["N", 0.4935, 0.3324, 0.0134], ["N", 0.6709, 0.6684, 0.0109], ["N", 0.8364, 0.0058, 0.0145], ["N", 0.6623, 0.1684, 0.0139], ["N", 0.8336, 0.5012, 0.0139], ["N", 0.0002, 0.8323, 0.0138], ["N", 0.0003, 0.3342, 0.0151], ["Ga", 0.1679, 0.6674, 0.0556], ["Ga", 0.3343, 0.0005, 0.0538], ["Ga", 0.1669, 0.1652, 0.0544], ["Ga", 0.3339, 0.501, 0.0559], ["Ga", 0.5009, 0.8351, 0.0545], ["Ga", 0.4979, 0.3325, 0.0548], ["Ga", 0.6682, 0.6674, 0.0539], ["Ga", 0.8342, 0.0005, 0.0553], ["Ga", 0.665, 0.166, 0.0551], ["Ga", 0.8332, 0.5008, 0.0552], ["Ga", 0.9998, 0.8327, 0.0547], ["Ga", 0.9999, 0.3334, 0.0562], ["N", 0.0, 0.5, 0.0686], ["N", 0.1667, 0.8333, 0.0686], ["N", 0.0, 0.0, 0.0686], ["N", 0.1667, 0.3333, 0.0686], ["N", 0.3333, 0.6667, 0.0686], ["N", 0.3333, 0.1667, 0.0686], ["N", 0.5, 0.5, 0.0686], ["N", 0.6667, 0.8333, 0.0686], ["N", 0.5, 0.0, 0.0686], ["N", 0.6667, 0.3333, 0.0686], ["N", 0.8333, 0.6667, 0.0686], ["N", 0.8333, 0.1667, 0.0686], ["Ga", 0.0, 0.5, 0.1101], ["Ga", 0.1667, 0.8333, 0.1101], ["Ga", 0.0, 0.0, 0.1101], ["Ga", 0.1667, 0.3333, 0.1101], ["Ga", 0.3333, 0.6667, 0.1101], ["Ga", 0.3333, 0.1667, 0.1101], ["Ga", 0.5, 0.5, 0.1101], ["Ga", 0.6667, 0.8333, 0.1101], ["Ga", 0.5, 0.0, 0.1101], ["Ga", 0.6667, 0.3333, 0.1101], ["Ga", 0.8333, 0.6667, 0.1101], ["Ga", 0.8333, 0.1667, 0.1101], ["N", 0.1667, 0.6667, 0.1237], ["N", 0.3333, 1.0, 0.1237], ["N", 0.1667, 0.1667, 0.1237], ["N", 0.3333, 0.5, 0.1237], ["N", 0.5, 0.8333, 0.1237], ["N", 0.5, 0.3333, 0.1237], ["N", 0.6667, 0.6667, 0.1237], ["N", 0.8333, 1.0, 0.1237], ["N", 0.6667, 0.1667, 0.1237], ["N", 0.8333, 0.5, 0.1237], ["N", 0.0, 0.8333, 0.1237], ["N", 1.0, 0.3333, 0.1237], ["Ga", 0.1667, 0.6667, 0.1652], ["Ga", 0.3333, 1.0, 0.1652], ["Ga", 0.1667, 0.1667, 0.1652], ["Ga", 0.3333, 0.5, 0.1652], ["Ga", 0.5, 0.8333, 0.1652], ["Ga", 0.5, 0.3333, 0.1652], ["Ga", 0.6667, 0.6667, 0.1652], ["Ga", 0.8333, 1.0, 0.1652], ["Ga", 0.6667, 0.1667, 0.1652], ["Ga", 0.8333, 0.5, 0.1652], ["Ga", 0.0, 0.8333, 0.1652], ["Ga", 1.0, 0.3333, 0.1652], ["N", 0.0, 0.5, 0.1788], ["N", 0.1667, 0.8333, 0.1788], ["N", 0.0, 0.0, 0.1788], ["N", 0.1667, 0.3333, 0.1788], ["N", 0.3333, 0.6667, 0.1788], ["N", 0.3333, 0.1667, 0.1788], ["N", 0.5, 0.5, 0.1788], ["N", 0.6667, 0.8333, 0.1788], ["N", 0.5, 0.0, 0.1788], ["N", 0.6667, 0.3333, 0.1788], ["N", 0.8333, 0.6667, 0.1788], ["N", 0.8333, 0.1667, 0.1788], ["Ga", 0.0, 0.5, 0.2203], ["Ga", 0.1667, 0.8333, 0.2203], ["Ga", 0.0, 0.0, 0.2203], ["Ga", 0.1667, 0.3333, 0.2203], ["Ga", 0.3333, 0.6667, 0.2203], ["Ga", 0.3333, 0.1667, 0.2203], ["Ga", 0.5, 0.5, 0.2203], ["Ga", 0.6667, 0.8333, 0.2203], ["Ga", 0.5, 0.0, 0.2203], ["Ga", 0.6667, 0.3333, 0.2203], ["Ga", 0.8333, 0.6667, 0.2203], ["Ga", 0.8333, 0.1667, 0.2203], ["N", 0.1667, 0.6667, 0.2339], ["N", 0.3333, 1.0, 0.2339], ["N", 0.1667, 0.1667, 0.2339], ["N", 0.3333, 0.5, 0.2339], ["N", 0.5, 0.8333, 0.2339], ["N", 0.5, 0.3333, 0.2339], ["N", 0.6667, 0.6667, 0.2339], ["N", 0.8333, 1.0, 0.2339], ["N", 0.6667, 0.1667, 0.2339], ["N", 0.8333, 0.5, 0.2339], ["N", 0.0, 0.8333, 0.2339], ["N", 1.0, 0.3333, 0.2339], ["H", 0.3333, 1.0, 0.2555], ["H", 0.1667, 0.1667, 0.2555], ["H", 0.3333, 0.5, 0.2555], ["H", 0.5, 0.8333, 0.2555], ["H", 0.6667, 0.6667, 0.2555], ["H", 0.6667, 0.1667, 0.2555], ["H", 0.8333, 0.5, 0.2555], ["H", 0.0, 0.8333, 0.2555], ["H", 1.0, 0.3333, 0.2555], ["O", 0.2168, 0.8903, 0.8612], ["O", 0.8012, 0.642, 0.634], ["O", 0.8789, 0.6437, 0.959], ["O", 0.4529, 0.4651, 0.9618], ["Si", 0.5064, 0.3671, 0.7534], ["Al", 0.0022, 0.3467, 0.9503], ["Al", 0.6802, 0.2095, 0.9496], ["Al", 0.6845, 0.6911, 0.6531], ["O", 0.0698, 0.4991, 0.8642], ["O", 0.3005, 0.5558, 0.7327], ["O", 0.0864, 0.4659, 0.767], ["Al", 0.4092, 0.7047, 0.9014], ["Si", 0.2119, 0.6758, 0.643], ["O", 0.7747, 0.115, 0.6398], ["O", 0.0107, 0.1208, 0.8759], ["O", 0.8688, 0.7978, 0.7415], ["Si", 0.3793, 0.7329, 0.8085], ["Al", 0.1908, 0.8324, 0.899], ["O", 0.9732, 0.9544, 0.9615], ["O", 0.1541, 0.793, 0.9624], ["O", 0.1038, 0.9341, 0.9033], ["O", 0.1769, 0.0929, 0.8336], ["O", 0.0631, 0.7204, 0.7675], ["O", 0.1654, 0.1986, 0.9225], ["O", 0.5442, 0.865, 0.9142], ["Si", 0.4416, 0.3132, 0.8792], ["O", 0.7014, 0.8348, 0.6317], ["O", 0.7861, 0.8257, 0.9159], ["O", 0.7425, 0.9492, 0.8654], ["O", 0.2932, 0.8136, 0.7274], ["Al", 0.2443, 0.0858, 0.9216], ["O", 0.8946, 0.5806, 0.8469], ["O", 0.1316, 0.2719, 0.8014], ["O", 0.1564, 0.0846, 0.7303], ["O", 0.6388, 0.3362, 0.9621], ["O", 0.6444, 0.2613, 0.6832], ["O", 0.8872, 0.0403, 0.7248], ["O", 0.1855, 0.3212, 0.632], ["O", 0.3538, 0.3039, 0.6686], ["Si", 0.8404, 0.9309, 0.9426], ["O", 0.0698, 0.5534, 0.6304], ["O", 0.2891, 0.9856, 0.766], ["Al", 0.7855, 0.8489, 0.7181], ["O", 0.6013, 0.4732, 0.7781], ["O", 0.6424, 0.9758, 0.7525], ["O", 0.0969, 0.2909, 0.7298], ["O", 0.2221, 0.7062, 0.8008], ["Si", 0.3172, 0.9883, 0.648], ["O", 0.8085, 0.3021, 0.858], ["O", 0.0163, 0.5088, 0.9615], ["O", 0.8901, 0.0855, 0.9272], ["O", 0.1578, 0.3658, 0.9643], ["O", 0.2697, 0.0943, 0.6339], ["Si", 0.952, 0.5537, 0.7029], ["O", 0.6577, 0.1883, 0.9135], ["O", 0.0711, 0.6494, 0.9154], ["O", 0.7774, 0.2231, 0.7219], ["Al", 0.3192, 0.5008, 0.9492], ["O", 0.2339, 0.7005, 0.6763], ["O", 0.9696, 0.4426, 0.8128], ["O", 0.0626, 0.1348, 0.6826], ["O", 0.5651, 0.3005, 0.8646], ["O", 0.3442, 0.1732, 0.9563], ["Al", 0.01, 0.3205, 0.7928], ["O", 0.9346, 0.8681, 0.8557], ["Si", 0.0853, 0.1153, 0.8107], ["O", 0.0521, 0.4939, 0.7131], ["Si", 0.9267, 0.4533, 0.8474], ["Al", 0.2661, 0.8196, 0.7636], ["Al", 0.4922, 0.5781, 0.8482], ["O", 0.4833, 0.0447, 0.6376], ["Al", 0.5065, 0.0053, 0.9167], ["O", 0.4895, 0.3689, 0.9115], ["O", 0.8378, 0.2367, 0.965], ["O", 0.2809, 0.9533, 0.681], ["Al", 0.6695, 0.8408, 0.894], ["Si", 0.0287, 0.1825, 0.9083], ["O", 0.218, 0.8332, 0.6316], ["Si", 0.4655, 0.4629, 0.6651], ["Si", 0.0243, 0.6562, 0.9491], ["O", 0.3626, 0.6607, 0.9633], ["O", 0.8076, 0.4756, 0.7211], ["O", 0.6603, 0.6285, 0.8333], ["Si", 0.2137, 0.8011, 0.6989], ["O", 0.297, 0.7494, 0.8848], ["O", 0.4197, 0.7779, 0.7735], ["O", 0.0245, 0.3382, 0.913], ["Al", 0.7995, 0.1208, 0.7461], ["Al", 0.0578, 0.5843, 0.7883], ["O", 0.7078, 0.8911, 0.9627], ["O", 0.2813, 0.5404, 0.9143], ["Si", 0.2337, 0.0909, 0.7605], ["Al", 0.8346, 0.9829, 0.6517], ["Al", 0.4529, 0.5812, 0.718], ["O", 0.5148, 0.5385, 0.6329], ["O", 0.6343, 0.757, 0.7832], ["Al", 0.847, 0.7023, 0.8383], ["O", 0.3065, 0.1556, 0.8848], ["Al", 0.4903, 0.3398, 0.9465], ["Al", 0.9673, 0.8128, 0.7704], ["O", 0.5262, 0.6849, 0.8792], ["O", 0.8622, 0.7253, 0.8], ["Si", 0.6964, 0.3061, 0.7166], ["O", 0.4451, 0.8691, 0.8277], ["O", 0.9945, 0.034, 0.634], ["O", 0.0451, 0.7257, 0.704], ["O", 0.4019, 0.4111, 0.8611], ["Al", 0.1242, 0.5245, 0.8983], ["O", 0.5714, 0.2768, 0.7385], ["O", 0.9241, 0.0475, 0.8223], ["O", 0.3323, 0.9698, 0.9191], ["Al", 0.1572, 0.0113, 0.8666], ["Al", 0.1801, 0.1923, 0.6534], ["Si", 0.0573, 0.1403, 0.7166], ["O", 0.6354, 0.5191, 0.6732], ["Al", 0.3781, 0.897, 0.8581], ["Al", 0.7555, 0.4833, 0.6549], ["O", 0.4555, 0.5865, 0.6811], ["Al", 0.6476, 0.2116, 0.8751], ["O", 0.5184, 0.0301, 0.8761], ["O", 0.0852, 0.0188, 0.7816], ["O", 0.6955, 0.3345, 0.6317], ["Si", 0.8946, 0.9946, 0.8548], ["Si", 0.5756, 0.8181, 0.7601], ["O", 0.903, 0.5099, 0.6711], ["O", 0.5936, 0.7521, 0.7288], ["Al", 0.6586, 0.1821, 0.6522], ["O", 0.8689, 0.1935, 0.7774], ["O", 0.3535, 0.2484, 0.7668], ["O", 0.4825, 0.4509, 0.7286], ["O", 0.7796, 0.843, 0.6797], ["O", 0.3503, 0.6899, 0.6296], ["O", 0.3999, 0.6115, 0.8213], ["Al", 0.6725, 0.6322, 0.7949], ["O", 0.5435, 0.0422, 0.9583], ["Si", 0.1381, 0.4527, 0.7344]]}, "structure_after_r2scan": {"lattice_angstrom": [[9.567, 5.524, 0.0], [-9.567, 5.524, 0.0], [0.0, 0.0, 47.161]], "sites_fractional": [["Ga", 0.0071, 0.5047, 0.5941], ["Ga", 0.1677, 0.8305, 0.5919], ["Ga", 0.0006, 0.0032, 0.5957], ["Ga", 0.1651, 0.3325, 0.5953], ["Ga", 0.3371, 0.6659, 0.5922], ["Ga", 0.3265, 0.162, 0.5949], ["Ga", 0.4966, 0.5005, 0.5947], ["Ga", 0.6688, 0.8327, 0.5949], ["Ga", 0.4985, 0.0006, 0.5951], ["Ga", 0.6701, 0.3346, 0.5937], ["Ga", 0.8287, 0.6654, 0.5962], ["Ga", 0.8303, 0.1616, 0.5987], ["N", 0.1712, 0.6693, 0.5785], ["N", 0.3347, 0.0008, 0.5809], ["N", 0.1661, 0.1646, 0.5805], ["N", 0.3316, 0.4974, 0.5802], ["N", 0.505, 0.8388, 0.5816], ["N", 0.4977, 0.3303, 0.583], ["N", 0.6647, 0.6654, 0.5807], ["N", 0.8337, 0.002, 0.5817], ["N", 0.6668, 0.1643, 0.5824], ["N", 0.8366, 0.5031, 0.5816], ["N", 0.999, 0.8327, 0.583], ["N", 0.9937, 0.3295, 0.5828], ["Ga", 0.1671, 0.6666, 0.5385], ["Ga", 0.3341, 0.0007, 0.5395], ["Ga", 0.1664, 0.1665, 0.5398], ["Ga", 0.3328, 0.499, 0.5395], ["Ga", 0.5013, 0.8346, 0.5399], ["Ga", 0.4991, 0.333, 0.5404], ["Ga", 0.6665, 0.6666, 0.5399], ["Ga", 0.8335, 0.0011, 0.5404], ["Ga", 0.6676, 0.1659, 0.5404], ["Ga", 0.8346, 0.5014, 0.5401], ["Ga", 0.9989, 0.8333, 0.5405], ["Ga", 0.9986, 0.332, 0.5408], ["N", 0.0, 0.5, 0.5263], ["N", 0.1667, 0.8333, 0.5263], ["N", 0.0, 0.0, 0.5263], ["N", 0.1667, 0.3333, 0.5263], ["N", 0.3333, 0.6667, 0.5263], ["N", 0.3333, 0.1667, 0.5263], ["N", 0.5, 0.5, 0.5263], ["N", 0.6667, 0.8333, 0.5263], ["N", 0.5, 0.0, 0.5263], ["N", 0.6667, 0.3333, 0.5263], ["N", 0.8333, 0.6667, 0.5263], ["N", 0.8333, 0.1667, 0.5263], ["Ga", 0.0, 0.5, 0.4848], ["Ga", 0.1667, 0.8333, 0.4848], ["Ga", 0.0, 0.0, 0.4848], ["Ga", 0.1667, 0.3333, 0.4848], ["Ga", 0.3333, 0.6667, 0.4848], ["Ga", 0.3333, 0.1667, 0.4848], ["Ga", 0.5, 0.5, 0.4848], ["Ga", 0.6667, 0.8333, 0.4848], ["Ga", 0.5, 0.0, 0.4848], ["Ga", 0.6667, 0.3333, 0.4848], ["Ga", 0.8333, 0.6667, 0.4848], ["Ga", 0.8333, 0.1667, 0.4848], ["N", 0.1667, 0.6667, 0.4712], ["N", 0.3333, 1.0, 0.4712], ["N", 0.1667, 0.1667, 0.4712], ["N", 0.3333, 0.5, 0.4712], ["N", 0.5, 0.8333, 0.4712], ["N", 0.5, 0.3333, 0.4712], ["N", 0.6667, 0.6667, 0.4712], ["N", 0.8333, 1.0, 0.4712], ["N", 0.6667, 0.1667, 0.4712], ["N", 0.8333, 0.5, 0.4712], ["N", 0.0, 0.8333, 0.4712], ["N", 1.0, 0.3333, 0.4712], ["Ga", 0.1667, 0.6667, 0.4297], ["Ga", 0.3333, 1.0, 0.4297], ["Ga", 0.1667, 0.1667, 0.4297], ["Ga", 0.3333, 0.5, 0.4297], ["Ga", 0.5, 0.8333, 0.4297], ["Ga", 0.5, 0.3333, 0.4297], ["Ga", 0.6667, 0.6667, 0.4297], ["Ga", 0.8333, 1.0, 0.4297], ["Ga", 0.6667, 0.1667, 0.4297], ["Ga", 0.8333, 0.5, 0.4297], ["Ga", 0.0, 0.8333, 0.4297], ["Ga", 1.0, 0.3333, 0.4297], ["N", 0.0, 0.5, 0.4161], ["N", 0.1667, 0.8333, 0.4161], ["N", 0.0, 0.0, 0.4161], ["N", 0.1667, 0.3333, 0.4161], ["N", 0.3333, 0.6667, 0.4161], ["N", 0.3333, 0.1667, 0.4161], ["N", 0.5, 0.5, 0.4161], ["N", 0.6667, 0.8333, 0.4161], ["N", 0.5, 0.0, 0.4161], ["N", 0.6667, 0.3333, 0.4161], ["N", 0.8333, 0.6667, 0.4161], ["N", 0.8333, 0.1667, 0.4161], ["Ga", 0.0, 0.5, 0.3747], ["Ga", 0.1667, 0.8333, 0.3747], ["Ga", 0.0, 0.0, 0.3747], ["Ga", 0.1667, 0.3333, 0.3747], ["Ga", 0.3333, 0.6667, 0.3747], ["Ga", 0.3333, 0.1667, 0.3747], ["Ga", 0.5, 0.5, 0.3747], ["Ga", 0.6667, 0.8333, 0.3747], ["Ga", 0.5, 0.0, 0.3747], ["Ga", 0.6667, 0.3333, 0.3747], ["Ga", 0.8333, 0.6667, 0.3747], ["Ga", 0.8333, 0.1667, 0.3747], ["N", 0.1667, 0.6667, 0.3611], ["N", 0.3333, 1.0, 0.3611], ["N", 0.1667, 0.1667, 0.3611], ["N", 0.3333, 0.5, 0.3611], ["N", 0.5, 0.8333, 0.3611], ["N", 0.5, 0.3333, 0.3611], ["N", 0.6667, 0.6667, 0.3611], ["N", 0.8333, 1.0, 0.3611], ["N", 0.6667, 0.1667, 0.3611], ["N", 0.8333, 0.5, 0.3611], ["N", 0.0, 0.8333, 0.3611], ["N", 1.0, 0.3333, 0.3611], ["H", 0.3333, 1.0, 0.3394], ["H", 0.1667, 0.1667, 0.3394], ["H", 0.3333, 0.5, 0.3394], ["H", 0.5, 0.8333, 0.3394], ["H", 0.6667, 0.6667, 0.3394], ["H", 0.6667, 0.1667, 0.3394], ["H", 0.8333, 0.5, 0.3394], ["H", 0.0, 0.8333, 0.3394], ["H", 1.0, 0.3333, 0.3394], ["Ga", 0.0018, 0.5008, 0.003], ["Ga", 0.1654, 0.8303, 0.0001], ["Ga", 0.9956, 0.9946, 0.9992], ["Ga", 0.1668, 0.3338, 0.003], ["Ga", 0.3366, 0.6694, 0.0003], ["Ga", 0.3299, 0.1623, 0.9966], ["Ga", 0.4958, 0.5008, 0.0008], ["Ga", 0.6694, 0.8391, 0.9991], ["Ga", 0.5014, 0.9999, 0.9967], ["Ga", 0.6633, 0.3369, 0.002], ["Ga", 0.8399, 0.6671, 0.9969], ["Ga", 0.8303, 0.1683, 0.0026], ["N", 0.1689, 0.6663, 0.0146], ["N", 0.334, 0.9994, 0.0114], ["N", 0.1656, 0.1632, 0.0121], ["N", 0.333, 0.5004, 0.0154], ["N", 0.5032, 0.8383, 0.0131], ["N", 0.4934, 0.3312, 0.0134], ["N", 0.6701, 0.6674, 0.011], ["N", 0.8365, 0.0052, 0.0145], ["N", 0.6623, 0.1676, 0.0138], ["N", 0.8332, 0.5001, 0.0139], ["N", 0.9996, 0.8313, 0.0138], ["N", 0.9994, 0.3335, 0.0152], ["Ga", 0.1679, 0.6673, 0.0554], ["Ga", 0.3341, 0.0003, 0.0537], ["Ga", 0.1667, 0.1651, 0.0543], ["Ga", 0.3337, 0.5008, 0.0558], ["Ga", 0.5008, 0.8349, 0.0544], ["Ga", 0.4979, 0.3324, 0.0548], ["Ga", 0.6681, 0.6673, 0.0538], ["Ga", 0.8342, 0.0005, 0.0552], ["Ga", 0.665, 0.1659, 0.055], ["Ga", 0.8331, 0.5007, 0.0552], ["Ga", 0.9996, 0.8326, 0.0547], ["Ga", 0.9998, 0.3333, 0.0561], ["N", 0.0, 0.5, 0.0686], ["N", 0.1667, 0.8333, 0.0686], ["N", 0.0, 0.0, 0.0686], ["N", 0.1667, 0.3333, 0.0686], ["N", 0.3333, 0.6667, 0.0686], ["N", 0.3333, 0.1667, 0.0686], ["N", 0.5, 0.5, 0.0686], ["N", 0.6667, 0.8333, 0.0686], ["N", 0.5, 0.0, 0.0686], ["N", 0.6667, 0.3333, 0.0686], ["N", 0.8333, 0.6667, 0.0686], ["N", 0.8333, 0.1667, 0.0686], ["Ga", 0.0, 0.5, 0.1101], ["Ga", 0.1667, 0.8333, 0.1101], ["Ga", 0.0, 0.0, 0.1101], ["Ga", 0.1667, 0.3333, 0.1101], ["Ga", 0.3333, 0.6667, 0.1101], ["Ga", 0.3333, 0.1667, 0.1101], ["Ga", 0.5, 0.5, 0.1101], ["Ga", 0.6667, 0.8333, 0.1101], ["Ga", 0.5, 0.0, 0.1101], ["Ga", 0.6667, 0.3333, 0.1101], ["Ga", 0.8333, 0.6667, 0.1101], ["Ga", 0.8333, 0.1667, 0.1101], ["N", 0.1667, 0.6667, 0.1237], ["N", 0.3333, 1.0, 0.1237], ["N", 0.1667, 0.1667, 0.1237], ["N", 0.3333, 0.5, 0.1237], ["N", 0.5, 0.8333, 0.1237], ["N", 0.5, 0.3333, 0.1237], ["N", 0.6667, 0.6667, 0.1237], ["N", 0.8333, 1.0, 0.1237], ["N", 0.6667, 0.1667, 0.1237], ["N", 0.8333, 0.5, 0.1237], ["N", 0.0, 0.8333, 0.1237], ["N", 1.0, 0.3333, 0.1237], ["Ga", 0.1667, 0.6667, 0.1652], ["Ga", 0.3333, 1.0, 0.1652], ["Ga", 0.1667, 0.1667, 0.1652], ["Ga", 0.3333, 0.5, 0.1652], ["Ga", 0.5, 0.8333, 0.1652], ["Ga", 0.5, 0.3333, 0.1652], ["Ga", 0.6667, 0.6667, 0.1652], ["Ga", 0.8333, 1.0, 0.1652], ["Ga", 0.6667, 0.1667, 0.1652], ["Ga", 0.8333, 0.5, 0.1652], ["Ga", 0.0, 0.8333, 0.1652], ["Ga", 1.0, 0.3333, 0.1652], ["N", 0.0, 0.5, 0.1788], ["N", 0.1667, 0.8333, 0.1788], ["N", 0.0, 0.0, 0.1788], ["N", 0.1667, 0.3333, 0.1788], ["N", 0.3333, 0.6667, 0.1788], ["N", 0.3333, 0.1667, 0.1788], ["N", 0.5, 0.5, 0.1788], ["N", 0.6667, 0.8333, 0.1788], ["N", 0.5, 0.0, 0.1788], ["N", 0.6667, 0.3333, 0.1788], ["N", 0.8333, 0.6667, 0.1788], ["N", 0.8333, 0.1667, 0.1788], ["Ga", 0.0, 0.5, 0.2203], ["Ga", 0.1667, 0.8333, 0.2203], ["Ga", 0.0, 0.0, 0.2203], ["Ga", 0.1667, 0.3333, 0.2203], ["Ga", 0.3333, 0.6667, 0.2203], ["Ga", 0.3333, 0.1667, 0.2203], ["Ga", 0.5, 0.5, 0.2203], ["Ga", 0.6667, 0.8333, 0.2203], ["Ga", 0.5, 0.0, 0.2203], ["Ga", 0.6667, 0.3333, 0.2203], ["Ga", 0.8333, 0.6667, 0.2203], ["Ga", 0.8333, 0.1667, 0.2203], ["N", 0.1667, 0.6667, 0.2339], ["N", 0.3333, 1.0, 0.2339], ["N", 0.1667, 0.1667, 0.2339], ["N", 0.3333, 0.5, 0.2339], ["N", 0.5, 0.8333, 0.2339], ["N", 0.5, 0.3333, 0.2339], ["N", 0.6667, 0.6667, 0.2339], ["N", 0.8333, 1.0, 0.2339], ["N", 0.6667, 0.1667, 0.2339], ["N", 0.8333, 0.5, 0.2339], ["N", 0.0, 0.8333, 0.2339], ["N", 1.0, 0.3333, 0.2339], ["H", 0.3333, 1.0, 0.2555], ["H", 0.1667, 0.1667, 0.2555], ["H", 0.3333, 0.5, 0.2555], ["H", 0.5, 0.8333, 0.2555], ["H", 0.6667, 0.6667, 0.2555], ["H", 0.6667, 0.1667, 0.2555], ["H", 0.8333, 0.5, 0.2555], ["H", 0.0, 0.8333, 0.2555], ["H", 1.0, 0.3333, 0.2555], ["O", 0.2122, 0.8833, 0.8624], ["O", 0.7913, 0.6408, 0.6346], ["O", 0.8739, 0.641, 0.9592], ["O", 0.4505, 0.4614, 0.9618], ["Si", 0.4999, 0.3674, 0.7529], ["Al", 0.0003, 0.3456, 0.9495], ["Al", 0.6789, 0.2064, 0.9494], ["Al", 0.6698, 0.6874, 0.6556], ["O", 0.0657, 0.495, 0.8639], ["O", 0.296, 0.554, 0.7296], ["O", 0.0885, 0.4623, 0.767], ["Al", 0.4085, 0.6999, 0.902], ["Si", 0.2075, 0.6763, 0.6433], ["O", 0.7782, 0.1148, 0.6403], ["O", 0.0114, 0.1167, 0.8759], ["O", 0.8652, 0.7951, 0.7422], ["Si", 0.3725, 0.7265, 0.8088], ["Al", 0.1858, 0.8294, 0.9002], ["O", 0.9736, 0.9542, 0.9615], ["O", 0.1488, 0.7892, 0.9624], ["O", 0.1012, 0.9328, 0.9039], ["O", 0.1729, 0.0817, 0.8335], ["O", 0.0583, 0.7149, 0.7675], ["O", 0.1658, 0.1991, 0.9225], ["O", 0.542, 0.8603, 0.9146], ["Si", 0.4408, 0.3085, 0.8791], ["O", 0.7003, 0.8347, 0.6333], ["O", 0.7831, 0.821, 0.9164], ["O", 0.7421, 0.9482, 0.8661], ["O", 0.2893, 0.8103, 0.7275], ["Al", 0.2426, 0.0844, 0.9218], ["O", 0.8875, 0.5718, 0.8462], ["O", 0.1344, 0.2696, 0.8032], ["O", 0.1457, 0.0829, 0.7293], ["O", 0.637, 0.3327, 0.962], ["O", 0.6437, 0.246, 0.6848], ["O", 0.8764, 0.0371, 0.7256], ["O", 0.1677, 0.3146, 0.6322], ["O", 0.3335, 0.3056, 0.6708], ["Si", 0.8407, 0.9301, 0.9424], ["O", 0.0638, 0.5581, 0.6303], ["O", 0.2792, 0.9822, 0.7647], ["Al", 0.7814, 0.8468, 0.7194], ["O", 0.5922, 0.4731, 0.778], ["O", 0.6335, 0.978, 0.7541], ["O", 0.09, 0.2904, 0.7279], ["O", 0.2158, 0.7009, 0.8012], ["Si", 0.319, 0.9905, 0.6483], ["O", 0.8049, 0.2945, 0.8576], ["O", 0.0122, 0.5062, 0.9615], ["O", 0.8905, 0.084, 0.9268], ["O", 0.1545, 0.3644, 0.9644], ["O", 0.2751, 0.1001, 0.6346], ["Si", 0.9465, 0.5566, 0.7034], ["O", 0.6549, 0.1835, 0.9134], ["O", 0.0659, 0.6469, 0.9155], ["O", 0.7829, 0.2356, 0.7264], ["Al", 0.3164, 0.4962, 0.9491], ["O", 0.2291, 0.6998, 0.6765], ["O", 0.9677, 0.4364, 0.8126], ["O", 0.0377, 0.1226, 0.6818], ["O", 0.562, 0.2928, 0.8642], ["O", 0.3432, 0.1715, 0.9564], ["Al", 0.014, 0.3176, 0.7931], ["O", 0.929, 0.8606, 0.8565], ["Si", 0.0832, 0.1102, 0.8111], ["O", 0.046, 0.4981, 0.7142], ["Si", 0.9221, 0.4462, 0.847], ["Al", 0.2594, 0.8168, 0.7637], ["Al", 0.4887, 0.5735, 0.8483], ["O", 0.4843, 0.0438, 0.6379], ["Al", 0.5035, 0.0006, 0.9171], ["O", 0.4915, 0.366, 0.9113], ["O", 0.837, 0.2343, 0.9647], ["O", 0.2801, 0.9535, 0.6812], ["Al", 0.668, 0.8369, 0.8941], ["Si", 0.0292, 0.1824, 0.9079], ["O", 0.2195, 0.8359, 0.6317], ["Si", 0.4616, 0.456, 0.6654], ["Si", 0.0188, 0.6528, 0.9491], ["O", 0.36, 0.6563, 0.9632], ["O", 0.7997, 0.4783, 0.7206], ["O", 0.6564, 0.6249, 0.8333], ["Si", 0.2103, 0.8011, 0.6992], ["O", 0.2896, 0.7382, 0.8858], ["O", 0.4134, 0.7728, 0.7739], ["O", 0.0244, 0.3373, 0.9124], ["Al", 0.7941, 0.1191, 0.7481], ["Al", 0.0536, 0.5784, 0.7881], ["O", 0.7095, 0.8928, 0.9629], ["O", 0.2801, 0.5353, 0.9143], ["Si", 0.2254, 0.0893, 0.7595], ["Al", 0.8418, 0.9814, 0.6537], ["Al", 0.455, 0.5871, 0.7175], ["O", 0.5041, 0.5269, 0.633], ["O", 0.6341, 0.7611, 0.7841], ["Al", 0.8425, 0.6963, 0.8384], ["O", 0.3048, 0.1519, 0.885], ["Al", 0.4896, 0.3376, 0.9463], ["Al", 0.9644, 0.8094, 0.7708], ["O", 0.5243, 0.6814, 0.8792], ["O", 0.8586, 0.722, 0.8002], ["Si", 0.694, 0.3061, 0.7176], ["O", 0.4383, 0.8614, 0.8284], ["O", 0.9968, 0.0275, 0.6341], ["O", 0.0416, 0.7292, 0.704], ["O", 0.4005, 0.4067, 0.8613], ["Al", 0.1283, 0.5304, 0.8974], ["O", 0.5656, 0.2774, 0.7385], ["O", 0.9225, 0.0414, 0.8227], ["O", 0.3292, 0.9652, 0.9198], ["Al", 0.1551, 0.007, 0.867], ["Al", 0.1661, 0.1878, 0.6535], ["Si", 0.0439, 0.1363, 0.7163], ["O", 0.6257, 0.498, 0.6728], ["Al", 0.372, 0.8885, 0.8588], ["Al", 0.7562, 0.4852, 0.6542], ["O", 0.482, 0.6014, 0.6801], ["Al", 0.6437, 0.2033, 0.8748], ["O", 0.5128, 0.022, 0.8766], ["O", 0.0804, 0.0168, 0.7812], ["O", 0.6968, 0.332, 0.6324], ["Si", 0.8928, 0.9893, 0.8552], ["Si", 0.5719, 0.82, 0.7613], ["O", 0.901, 0.512, 0.6714], ["O", 0.5913, 0.7557, 0.7298], ["Al", 0.6614, 0.1797, 0.653], ["O", 0.8774, 0.1823, 0.7786], ["O", 0.3455, 0.247, 0.7655], ["O", 0.4795, 0.4537, 0.728], ["O", 0.7778, 0.8387, 0.6811], ["O", 0.3437, 0.6835, 0.6302], ["O", 0.394, 0.6053, 0.8215], ["Al", 0.6691, 0.6324, 0.7949], ["O", 0.5423, 0.0401, 0.9584], ["Si", 0.134, 0.4522, 0.7337]]}, "definitions": "The barrier for holes is the channel's valence edge less the insulator's, and that for electrons is the insulator's conduction edge less the channel's. By our own rule, the glass's valence edge passes over one filled level for every 20 anions, which in oxides usually puts it 0.2 to 0.7 eV under the highest, and with nitrogen can put it further. Its conduction edge passes over up to as many empty levels that are spread over fewer than ten atoms.", "run_times": ["r²SCAN and HSE06 on the channel's crystal (4 atoms): 11 s on 16 vCPUs (Intel Xeon).", "melt, quench and vibrations of the glass with PET-MAD, 6 runs (116 atoms): 2,317 to 2,415 s each on 4 vCPUs (AMD EPYC).", "r²SCAN relaxation of the glass in the DFT code, 6 runs (116 atoms): 118 to 211 s each on 16 vCPUs (AMD EPYC, Intel Xeon).", "levels of the glass in the DFT code, once with HSE06 and twice with dielectric-dependent PBE0, 6 runs (116 atoms): 167 to 314 s each on 16 vCPUs (AMD EPYC, Intel Xeon).", "melt and quench of the insulator on the channel with PET-MAD, 10 runs (304 atoms): 1,662 to 3,035 s each on 16 vCPUs (AMD EPYC).", "r²SCAN relaxation of the stack in the DFT code, 10 runs (394 atoms): 287 to 1,329 s each on 16 vCPUs (AMD EPYC, Intel Xeon)."]}